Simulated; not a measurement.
{"material": "amorphous SiO₂/largely crystalline HfO₂ with an oxide layer of 75% Ge and 25% Zr", "family": "dipole layers between amorphous silica and largely crystalline hafnia", "design": {"dopant": "Zr", "codopant": "Ge", "share": 75}, "added_cations_1e14_per_cm2": {"Ge": 5.44, "Zr": 1.81}, "method": "Learned potentials made this structure. NEP89 quenched the two films, and PET-MAD relaxed them, and then, with every mass set to 25 u, melted the middle of the stack at 5000 K, held it at 3200 K for 4.5 ps, cooled it to 1400 K in 9 ps and then to 100 K, and relaxed it. r²SCAN at 500 eV (PAW, Γ point, dipole correction) then relaxed it for up to 12 steps, towards 0.12 eV/Å. Atoms tagged 0 stayed where the potentials put them, and those tagged 2 moved as one body. The undoped stacks' and crystalline oxides' values were calculated beforehand in the DFT code, with the same PAW files. A threshold shift is the vacuum step of a blank, which is the same stack with a layer of HfO₂, less this stack's.", "check_against_measurements": "This method missed its check: for six elements, differences between mean shifts were 0.32 V off, where 0.25 was allowed and predicting no change gives 0.44. That supports a large change's direction, and not its size. The other quantities are unchecked. No measured shift was compared for Ge. No measured shift was compared for Zr.", "limits": "There is no silicon channel, gate metal or fixed charge, and the layer was put at the interface by hand. The potentials have no explicit long-range electrostatics. PET-MAD's energies favour large dipoles more than r²SCAN's do, so it probably exaggerates differences between layers. The slab's free faces can set its gap. The melt's height is fixed by an assumed volume for each oxide, which the added thickness mostly repeats.", "note": "This is one small glass. Its step scatters from glass to glass by 0.6 to 1.2 V, depending on the layer, so only the mean of many is a prediction. A state's shares are as the DFT code divides it among the atoms, and another division would give other shares.", "zero_of_the_shifts": "The blank only adds HfO₂ to HfO₂, which should shift nothing, yet its vacuum step lies 0.26 ± 0.05 V from that of the stack with no layer, for an unknown cause. So the zero of these shifts is unsure by about that much, and those from the blank were mostly more negative than the measured ones. This layer's mean shift is negative from the blank and positive from the stack with no layer, so the calculation doesn't show which way it moves a threshold.", "threshold_shift_of_all_cells_V": {"mean": -0.076, "standard_error": 0.07, "cells": 124, "mean_from_the_stack_with_no_layer": 0.179}, "r2SCAN": {"vacuum_step_hafnia_less_silica_eV": -2.467, "slab_gap_eV": 3.979, "highest_filled_state_shares": {"Si": 0.02, "O": 0.95, "Hf": 0.02, "Ge": 0.0, "Zr": 0.01}, "lowest_empty_state_shares": {"Si": 0.0, "O": 0.32, "Hf": 0.08, "Ge": 0.05, "Zr": 0.55}, "threshold_shift_V": 0.162, "largest_force_left_eV_per_angstrom": 0.487, "dopants": {"Ge": {"effective_coordination_number": 4.0, "oxygen_bond_angstrom": 1.763, "share_of_its_oxygens_on_Si": 0.25, "share_of_its_oxygens_on_Hf": 0.45}, "Zr": {"effective_coordination_number": 4.63, "oxygen_bond_angstrom": 2.082, "share_of_its_oxygens_on_Si": 0.12, "share_of_its_oxygens_on_Hf": 0.5}}, "Si_O_Si_bridges": 43, "oxygens_on_one_Si": 10, "O_O_bonds": 0}, "structure_from_the_learned_potentials": {"cell_angstrom": [10.5, 10.5, 29.0], "elements": "Si O Si Si Si O O Si O O Si O O O O O Si O Si O O O O Si O Si Si O O O O Si O O O Si Si Si O O O Si Si Si Si O Si O O O O O O Si O O Si O O O O O O O O O Si O O Si O O Hf Hf O O O O Hf O Hf O O O O O O O Hf O O O O Hf Hf O O O Hf Hf O O Hf Hf O O O Hf O O O O O O O Hf Hf O Hf O O O O O O O O Hf O Hf O Hf Hf O O Hf O Hf O Hf O Hf Hf O O Ge Ge O Zr O O O Ge Ge O O O Ge O O O O O O O Ge Zr O", "tags": "000101000001100001110101011000110100001110110110101011000011010011101011212221211122111211212222122122212211221122212211112211121211211221221111111111111111111111111111", "positions_angstrom": [[4.517, 4.554, 6.109], [3.075, 4.313, 6.802], [4.161, 9.939, 6.126], [9.131, 7.419, 12.046], [8.043, 7.101, 6.192], [4.11, 0.504, 10.182], [4.951, 3.144, 5.452], [3.866, 0.668, 8.607], [1.1, 3.578, 8.469], [8.564, 9.489, 8.558], [5.426, 1.963, 6.47], [7.517, 0.402, 10.628], [9.683, 3.682, 10.358], [9.339, 2.092, 8.197], [1.422, 2.11, 6.362], [8.844, 5.83, 5.595], [1.598, 0.598, 6.942], [5.638, 0.249, 12.279], [2.987, 0.205, 11.325], [8.263, 8.238, 10.896], [9.036, 8.365, 6.254], [3.817, 6.088, 11.17], [6.899, 2.22, 7.035], [2.521, 5.529, 11.908], [2.257, 0.732, 8.421], [5.395, 6.449, 11.152], [8.508, 9.7, 10.156], [7.51, 6.721, 7.689], [4.508, 1.939, 7.823], [8.569, 0.456, 6.3], [2.359, 7.49, 15.544], [0.488, 9.597, 11.6], [5.689, 4.797, 7.216], [0.082, 6.236, 15.014], [2.621, 10.382, 5.907], [6.006, 6.187, 7.988], [9.541, 4.578, 6.311], [8.461, 1.982, 6.816], [5.453, 8.011, 11.67], [5.846, 6.218, 9.605], [9.939, 10.264, 10.596], [9.264, 9.726, 7.09], [1.871, 2.838, 12.692], [1.676, 6.298, 14.728], [1.624, 3.633, 6.916], [0.444, 10.428, 12.977], [7.104, 0.897, 12.14], [5.227, 0.574, 5.654], [9.314, 5.799, 11.842], [0.638, 4.596, 6.052], [1.853, 9.71, 10.762], [5.017, 7.252, 7.267], [7.566, 9.955, 16.339], [5.046, 9.281, 12.645], [9.304, 4.631, 7.944], [4.519, 5.859, 5.118], [5.155, 7.275, 5.641], [0.322, 10.137, 7.135], [8.477, 7.65, 13.502], [3.496, 9.743, 12.554], [6.736, 7.377, 5.257], [0.116, 8.061, 11.917], [4.384, 8.617, 5.22], [4.37, 9.854, 7.766], [6.284, 5.436, 12.11], [1.25, 5.369, 10.904], [10.387, 4.654, 11.441], [8.979, 3.137, 5.794], [1.546, 0.414, 17.978], [10.008, 3.449, 8.829], [7.033, 2.541, 12.301], [2.056, 6.449, 13.148], [3.747, 2.871, 22.362], [2.152, 6.832, 19.676], [8.99, 1.46, 21.876], [3.749, 1.499, 23.836], [2.0, 3.989, 22.06], [0.232, 7.917, 20.195], [0.248, 2.875, 22.357], [5.788, 4.912, 19.124], [2.079, 1.459, 19.745], [9.362, 9.689, 18.459], [5.495, 1.461, 21.876], [3.745, 6.759, 23.807], [3.829, 2.683, 20.245], [4.531, 3.938, 16.676], [7.255, 2.38, 20.249], [2.002, 9.246, 22.048], [7.235, 3.674, 18.604], [6.628, 1.991, 15.704], [7.247, 4.32, 23.88], [8.777, 4.636, 19.385], [3.744, 4.317, 23.882], [0.25, 8.129, 22.328], [5.495, 5.467, 23.446], [8.996, 3.986, 22.065], [1.75, 8.279, 18.237], [3.753, 9.555, 23.866], [9.0, 0.205, 23.454], [5.456, 0.987, 19.86], [5.495, 3.987, 22.07], [0.249, 4.32, 23.875], [7.25, 8.126, 22.332], [3.83, 4.152, 18.775], [0.246, 6.759, 23.8], [5.493, 6.714, 21.854], [3.579, 1.553, 16.17], [9.208, 6.556, 19.716], [5.504, 9.244, 22.051], [1.999, 6.719, 21.85], [5.573, 8.922, 14.128], [5.161, 3.789, 14.083], [7.244, 1.501, 23.837], [0.251, 9.557, 23.866], [0.249, 1.5, 23.827], [8.907, 0.94, 19.707], [3.751, 8.127, 22.33], [7.244, 6.76, 23.808], [7.478, 9.118, 14.545], [0.423, 0.115, 20.143], [3.687, 0.233, 19.644], [8.976, 7.003, 17.805], [8.991, 6.716, 21.85], [7.254, 9.556, 23.871], [3.443, 6.194, 18.035], [2.039, 3.151, 18.417], [7.09, 10.39, 19.388], [1.999, 5.467, 23.439], [4.95, 6.388, 15.37], [7.244, 2.873, 22.363], [0.124, 2.571, 20.137], [5.335, 6.804, 19.715], [8.997, 5.467, 23.441], [2.487, 4.897, 15.15], [7.334, 7.511, 20.056], [5.502, 0.205, 23.455], [2.003, 1.463, 21.874], [0.062, 3.777, 18.456], [9.0, 9.244, 22.049], [2.003, 0.205, 23.452], [5.513, 2.272, 18.226], [7.589, 8.61, 17.737], [3.976, 7.578, 16.648], [3.79, 7.985, 20.245], [1.825, 2.153, 14.15], [0.748, 0.802, 14.423], [5.122, 2.248, 16.456], [7.558, 7.484, 15.898], [8.758, 5.908, 15.763], [0.392, 3.555, 12.546], [9.796, 1.437, 15.118], [8.829, 2.222, 18.063], [6.654, 4.048, 13.146], [4.242, 4.842, 15.15], [7.962, 0.143, 13.292], [3.549, 5.383, 20.268], [5.718, 7.796, 17.991], [2.709, 0.089, 16.65], [0.615, 5.533, 19.218], [2.319, 1.642, 11.687], [8.03, 4.303, 14.276], [9.971, 4.094, 16.549], [4.032, 9.543, 16.876], [1.568, 10.155, 15.424], [7.52, 4.44, 16.807], [0.568, 9.389, 18.853], [8.534, 2.746, 15.802], [2.926, 4.04, 12.456]]}, "structure_after_r2SCAN": {"cell_angstrom": [10.5, 10.5, 29.0], "elements": "Si O Si Si Si O O Si O O Si O O O O O Si O Si O O O O Si O Si Si O O O O Si O O O Si Si Si O O O Si Si Si Si O Si O O O O O O Si O O Si O O O O O O O O O Si O O Si O O Hf Hf O O O O Hf O Hf O O O O O O O Hf O O O O Hf Hf O O O Hf Hf O O Hf Hf O O O Hf O O O O O O O Hf Hf O Hf O O O O O O O O Hf O Hf O Hf Hf O O Hf O Hf O Hf O Hf Hf O O Ge Ge O Zr O O O Ge Ge O O O Ge O O O O O O O Ge Zr O", "tags": "000101000001100001110101011000110100001110110110101011000011010011101011212221211122111211212222122122212211221122212211112211121211211221221111111111111111111111111111", "positions_angstrom": [[4.517, 4.554, 6.109], [3.075, 4.313, 6.802], [4.161, 9.939, 6.126], [9.456, 7.302, 12.037], [8.043, 7.101, 6.192], [4.268, 0.573, 10.159], [4.951, 3.144, 5.452], [3.866, 0.668, 8.607], [1.1, 3.578, 8.469], [8.564, 9.489, 8.558], [5.426, 1.963, 6.47], [8.51, 0.44, 10.826], [9.718, 3.638, 10.376], [9.339, 2.092, 8.197], [1.422, 2.11, 6.362], [8.844, 5.83, 5.595], [1.598, 0.598, 6.942], [6.365, -0.27, 11.814], [3.314, 0.111, 11.383], [8.616, 8.139, 10.878], [9.036, 8.365, 6.254], [3.976, 5.723, 11.273], [6.899, 2.22, 7.035], [2.678, 5.202, 12.018], [2.257, 0.732, 8.421], [5.513, 6.198, 11.176], [8.998, 9.556, 10.111], [7.51, 6.721, 7.689], [4.508, 1.939, 7.823], [8.569, 0.456, 6.3], [2.64, 6.984, 15.743], [0.947, 9.21, 11.47], [5.689, 4.797, 7.216], [0.376, 5.714, 15.166], [2.621, 10.382, 5.907], [6.006, 6.187, 7.988], [9.541, 4.578, 6.311], [8.461, 1.982, 6.816], [5.51, 7.723, 11.742], [5.878, 6.116, 9.602], [10.612, 9.697, 10.178], [9.264, 9.726, 7.09], [1.906, 2.532, 12.725], [1.973, 5.825, 14.878], [1.624, 3.633, 6.916], [0.601, 10.098, 12.81], [7.594, 0.743, 12.136], [5.227, 0.574, 5.654], [9.481, 5.654, 11.983], [0.638, 4.596, 6.052], [2.462, 9.296, 10.945], [5.017, 7.252, 7.267], [7.791, 9.524, 16.579], [5.474, 9.119, 12.588], [9.304, 4.631, 7.944], [4.519, 5.859, 5.118], [5.155, 7.275, 5.641], [0.322, 10.137, 7.135], [8.904, 7.794, 13.451], [4.07, 9.992, 12.699], [6.736, 7.377, 5.257], [0.514, 7.704, 11.829], [4.384, 8.617, 5.22], [4.37, 9.854, 7.766], [6.501, 5.207, 12.062], [1.399, 5.106, 11.021], [10.491, 4.468, 11.519], [8.979, 3.137, 5.794], [2.022, -0.308, 17.919], [10.008, 3.449, 8.829], [7.197, 2.345, 12.178], [2.279, 6.089, 13.304], [4.262, 2.068, 22.389], [2.642, 6.006, 19.743], [9.505, 0.657, 21.904], [4.264, 0.696, 23.863], [2.515, 3.186, 22.087], [0.743, 7.15, 20.199], [0.763, 2.071, 22.384], [6.316, 4.157, 19.123], [2.587, 0.709, 19.743], [9.889, 8.928, 18.462], [6.011, 0.657, 21.903], [4.26, 5.956, 23.834], [4.35, 1.907, 20.268], [4.934, 3.348, 16.678], [7.72, 1.637, 20.268], [2.517, 8.442, 22.075], [7.764, 2.883, 18.583], [6.997, 1.499, 15.59], [7.763, 3.516, 23.908], [9.256, 3.9, 19.38], [4.259, 3.514, 23.909], [0.766, 7.326, 22.355], [6.011, 4.664, 23.473], [9.511, 3.183, 22.092], [2.366, 7.547, 18.333], [4.268, 8.752, 23.893], [9.516, -0.599, 23.481], [5.941, 0.269, 19.853], [6.01, 3.184, 22.097], [0.765, 3.516, 23.902], [7.765, 7.322, 22.359], [4.344, 3.406, 18.801], [0.762, 5.956, 23.827], [6.008, 5.911, 21.881], [3.976, 1.01, 16.033], [9.694, 5.8, 19.74], [6.02, 8.44, 22.078], [2.515, 5.916, 21.877], [6.051, 8.833, 14.068], [5.426, 3.502, 14.031], [7.76, 0.698, 23.864], [0.767, 8.753, 23.893], [0.765, 0.697, 23.854], [9.446, 0.199, 19.751], [4.267, 7.323, 22.357], [7.76, 5.956, 23.836], [7.893, 9.034, 14.651], [0.975, -0.654, 20.146], [4.193, -0.525, 19.655], [9.297, 6.282, 17.857], [9.507, 5.912, 21.878], [7.769, 8.753, 23.898], [3.892, 5.42, 18.12], [2.54, 2.403, 18.436], [7.601, 9.654, 19.434], [2.514, 4.664, 23.466], [5.239, 5.949, 15.558], [7.76, 2.07, 22.39], [0.662, 1.819, 20.171], [5.857, 6.033, 19.751], [9.512, 4.664, 23.468], [2.81, 4.429, 15.247], [7.826, 6.757, 20.133], [6.018, -0.598, 23.482], [2.518, 0.659, 21.902], [0.529, 2.993, 18.404], [9.515, 8.441, 22.076], [2.518, -0.598, 23.479], [5.95, 1.571, 18.177], [7.98, 8.047, 17.803], [4.236, 7.048, 16.896], [4.291, 7.182, 20.29], [1.854, 1.803, 14.162], [0.997, 0.286, 14.358], [5.522, 1.666, 16.412], [8.085, 7.125, 15.854], [9.087, 5.418, 15.953], [0.433, 3.276, 12.575], [10.108, 0.669, 15.338], [9.385, 1.497, 18.222], [6.878, 3.813, 13.073], [4.562, 4.395, 15.26], [8.228, 0.271, 13.56], [4.066, 4.588, 20.332], [6.135, 7.168, 18.085], [3.109, -0.46, 16.484], [1.07, 4.786, 19.173], [2.325, 1.376, 11.665], [8.296, 3.932, 14.191], [10.362, 3.336, 16.512], [4.437, 9.009, 16.782], [2.012, 9.654, 15.199], [7.966, 3.73, 16.783], [1.11, 8.648, 18.84], [8.882, 2.264, 15.436], [3.005, 3.693, 12.544]]}, "run_times": ["melt and quench of 2 cells with the learned potential PET-MAD, 64 runs (168 atoms): 2,061 to 5,232 s each on 4 vCPUs (AMD EPYC, Intel Xeon).", "r²SCAN relaxation, 128 runs (168 atoms): 105 to 713 s each on 16 vCPUs (AMD EPYC, Intel Xeon).", "HSE06 single point, 3 runs (168 atoms): 410 to 518 s each on 16 vCPUs (AMD EPYC)."]}